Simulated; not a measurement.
{"formula": "LiSiBS4", "space_group": "I-4", "property": "effective masses", "method": {"name": "r²SCAN without spin–orbit coupling or phonons, as the bare bands' conductivity masses, averaged over each edge's carriers at 300 K", "program": "The DFT code and BoltzTraP2 26.3.1", "known_error": "In our tests against HSE06 with spin–orbit coupling, r²SCAN's mean masses were 8% off for the electrons of 12 semiconductors and 13% off for the holes of nine, which were mostly too light."}, "notes": ["A carrier's mass is the harmonic mean over directions.", "The distance to the next band is the least at one k-point, among the states within 0.1 eV of the edge.", "The remaining notes are on the crystal's structure and ground state.", "The gap in r²SCAN is typically 20 to 30% too narrow, by our tests."], "values": {"electron_mass_mₑ": 0.49, "electron_masses_by_direction_mₑ": {"in the ab plane": 0.58, "along c": 0.37}, "electron_density_of_states_mass_mₑ": 0.49, "effective_density_of_conduction_states_at_300_K_per_cm3": 8.7e+18, "conduction_bottom_at": "Γ", "distance_to_the_next_conduction_band_eV": 1.48, "hole_mass_mₑ": 1.0, "hole_masses_by_direction_mₑ": {"in the ab plane": 1.2, "along c": 0.79}, "hole_density_of_states_mass_mₑ": 1.0, "effective_density_of_valence_states_at_300_K_per_cm3": 2.5e+19, "valence_top_at": "Γ", "distance_to_the_next_valence_band_eV": 0.41}, "structure": {"cell": {"a": 5.495, "c": 8.503}, "sites": [["Li", "2a", 0, 0, 0], ["Si", "2b", 0, 0, 0.5], ["B", "2c", 0, 0.5, 0.25], ["S", "8g", 0.194, 0.2639, 0.3636]], "relaxed_in": "r²SCAN", "starting_structure": "a calculated one from the Open Quantum Materials Database"}, "ground_state": {"method": "r²SCAN", "program": "dft", "energy_above_hull_meV_per_atom": 18, "magnetic_order": "none"}, "run_times": {"this_property": ["r²SCAN single point with band energies, 3 runs (7 atoms, 75 k-points): from 9 s (bands at 65 k-points) to 17 s (bands at 259 k-points) on 4 vCPUs (Intel Xeon), summing to 36 s.", "r²SCAN single point with band energies, 3 runs (7 atoms, 75 k-points): from 8 s (bands at 285 k-points) to 13 s (bands at 320 k-points) on 16 vCPUs (Intel Xeon), summing to 32 s.", "BoltzTraP2, band interpolation and Boltzmann transport (7 atoms, 4 bands, 648 irreducible k-points): 33 s on 4 vCPUs (AMD EPYC).", "Together these used 13 vCPU-minutes."]}}